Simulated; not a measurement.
{"formula": "Ba5Au6", "space_group": "Cmmm", "property": "plasma frequency and Fermi velocity", "method": {"name": "r²SCAN", "program": "The DFT code and BoltzTraP2 26.3.1", "known_error": "In our tests on 28 metals, its plasma frequencies missed the measured ones by 13% in the median and were mostly too high, most of all in the magnets Fe and FeSn, at 1.7 and 2.6 times the measured."}, "notes": ["BoltzTraP2 interpolated the bands from 728 irreducible k-points. The sums over the Fermi surface are at 300 K, without spin–orbit coupling. The plasma frequency is Drude's, unscreened. All electrons are taken to have one mean free path λ, which isn't calculated. Correlations that make electrons heavier are left out."], "structure": {"cell": {"a": 4.791, "b": 33.473, "c": 4.462}, "sites": [["Ba", "2a", 0, 0, 0], ["Ba", "4i", 0, 0.3858, 0], ["Ba", "4j", 0, 0.1992, 0.5], ["Au", "4i", 0, 0.2788, 0], ["Au", "4j", 0, 0.0934, 0.5], ["Au", "4j", 0, 0.4584, 0.5]], "relaxed_in": "r²SCAN", "starting_structure": "a calculated one from the Alexandria database"}, "values": {"plasma_frequency_eV": 3.11, "rms_fermi_velocity_1e5_m_per_s": 4.43, "resistivity_times_mean_free_path_1e-16_ohm_m2": 25.2, "lowest_plasma_frequency_eV": 2.19, "highest_plasma_frequency_eV": 3.7, "resistivity_times_mean_free_path_along_best_axis_1e-16_ohm_m2": 18.7, "resistivity_times_mean_free_path_along_worst_axis_1e-16_ohm_m2": 49.2}, "ground_state": {"method": "r²SCAN", "program": "dft", "energy_above_hull_meV_per_atom": 3, "magnetic_order": "none"}, "notes_on_the_results": {"notes": ["The plasma frequency is 3.70 eV along a, 3.24 along c and 2.19 along b, with a root mean square of 3.11. On their own k-mesh, these sums have 0.61 states per eV and atom at the Fermi level.", "The resistivity times λ is 18.7 × 10⁻¹⁶ Ω m² along a, 22.2 along c and 49.2 along b, with a harmonic mean of 25.2."]}, "run_times": {"this_property": ["r²SCAN single point with band energies, 7 runs (11 atoms, 128 k-points): from 11 s (bands at 48 k-points) to 53 s (bands at 728 k-points) on 16 vCPUs (AMD EPYC), summing to 3.7 min.", "BoltzTraP2, band interpolation and Boltzmann transport, 4 runs (11 atoms, 7 bands): from 3 s (48 irreducible k-points) to 5 s (728 irreducible k-points) on 4 vCPUs (Intel Xeon), summing to 16 s.", "Together these used 60 vCPU-minutes."]}}